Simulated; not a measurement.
{"material": "bilayer Nb₂AuS₄", "family": "van der Waals bilayers", "design": {"layer": "Nb2AuS4"}, "method": "The DFT code. r²SCAN+rVV10 with PAW at 500 eV (700 eV for the lattice) and 0.1 eV of Gaussian smearing, on two layers in about 14 Å or more of vacuum. The lattice and atoms are relaxed, and again with the layers pressed up to 1.2 Å closer, and the lower minimum is kept. Then one layer is moved in steps of 0.1 to 0.25 Å, and the planes of atoms are nudged. Band gaps are found on a k-mesh, where any spin–orbit shift is r²SCAN's, and any shift to HSE06 is interpolated from a mesh that may be coarser.", "check_against_measurements": {"summary": "Against the shear modes of few-layer graphene, hBN and 18 stacks of chalcogenides, measured by Raman scattering or pump and probe, the mean shear stiffness was 38% off in a change between two of them, and it met the check's bar only without Bi₂Te₃ (Zhao et al., 2014), which had been set aside beforehand. It was too low in every case, and by 26 to 62% in the tellurides, among them MnBi₂Te₄ (Bartram et al., 2022), the only magnet or ternary, and one crystal's softer direction was threefold off (Froehlicher et al., 2017). Against breathing modes the normal stiffness was too low in 17 of 20 crystals, and most of its error is from Bi₂Te₃ and MnBi₂Te₄, whose measurements others contradict. The gap was 0.15 Å wider on average than 26 bulk crystals' (Crystallography Open Database), or 0.08 Å without the four whose outermost atoms are pnictogens. The work of separation missed its bar, and at 0.19 J/m² off in a change did no better than predicting none.", "properties": {"shear stiffness": {"bar": "met", "least_change_taken_as_resolved": "40%"}, "normal stiffness": {"bar": "missed, with an error in a change of 76% on all 20 crystals, against a bar of 28%, and 104% for predicting no change", "least_change_taken_as_resolved": "80%"}, "gap between the layers": {"bar": "missed, with an error in a change of 0.33 Å, against a bar of 0.15, and 0.64 for predicting no change", "least_change_taken_as_resolved": "0.35 Å"}}, "failed": {"work of separation": "an error in a change of 0.19 J/m², against a bar of 0.10 and 0.19 for predicting no change"}}, "no_result": "The stack is not at a minimum: its energy falls as some of its planes move.", "run_times": ["r²SCAN+rVV10 relaxation of the lattice in the DFT code, 2 runs (14 atoms): 134 to 147 s each on 16 vCPUs (AMD EPYC, Intel Xeon).", "r²SCAN+rVV10 relaxation, 3 runs (7 to 14 atoms): 15 to 32 s each on 16 vCPUs (AMD EPYC, Intel Xeon).", "r²SCAN+rVV10 single points, 9 runs (14 atoms): 71 to 442 s each on 16 vCPUs (AMD EPYC, Intel Xeon)."]}